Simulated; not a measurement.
{"formula": "K4Pa3PuTe8", "space_group": "R-3m", "property": "orbital make-up of the electronic states", "method": {"name": "r²SCAN+rVV10, with Löwdin's projections of the states", "program": "our DFT code", "known_error": "In our tests on 61 crystals, our DFT code and VASP agreed within 0.05 eV on a centre and 1 point on a share nine times in ten, but another choice of orbitals often changes a share by 10 to 60% of itself, and typically moves a centre by 0.1 eV, or by 0.3 for an early metal's d and 0.7 for a metal's p."}, "notes": ["Our DFT code projects the states on free atoms' orbitals, made orthogonal by Löwdin's method, and our own script averages over energy, so counts and shares are approximate.", "A shell's centre is the mean energy of the middle 80% of its filled states, over all its element's atoms, and its marks are the means around their 10% and 90% points. Its count includes its share of the bonds, so a formally empty shell has one too.", "Energies are from the Fermi level, and states are counted down to −12 eV, or −17 for K 3p, Pa 6d, Pu 6d, Te 5s and Te 5p. A shell may have gaps between its marks, so its centre is a mean and needn't be a level. Weight in a distant band can pull a mark far out, and the centre too.", "In reality the 5f states of Pa and Pu are much changed by spin–orbit coupling and by correlation, which are left out, so their figures are only a rough guide.", "Densities of states are of both spins, and are converged to about 5%, except beside narrow peaks and in dips. Those at the Fermi level are averaged over about 0.1 eV, so beside a steep edge they take in its tail.", "The empty d shell of K isn't projected on, though those of Ca, Sr and Ba are. So the other atoms' figures take in part of that weight, and can read up to about a fifth higher than they would beside one of those three.", "The rest of the states lies in shells that aren't named, such as most elements' outer s, or in no orbital, as between the atoms. Most metals' empty p shells aren't projected on, so their neighbours' counts and shares take in part of that weight.", "The d shells of Pa and Pu are wide enough to take in part of the neighbours' states, so their weight in the filled states and at the Fermi level can be too high.", "These states are calculated without spin–orbit coupling, which would split Te 5p.", "The remaining notes are on the crystal's structure and ground state.", "Few compounds of Pa have been made, so a missing competing phase is likelier than usual.", "A partly filled 5f shell has several states in r²SCAN, and a calculation can end in one that is up to 0.1 eV per atom above the lowest, with another gap and another ranking of the magnetic orders. In our tests, r²SCAN's volumes for metals with moments on uranium, plutonium or americium ran from 6% too small to 15% too large.", "DFT can miss strong correlation in the 5f bands of protactinium and plutonium, so the real states at the Fermi level may be quite different.", "r²SCAN+rVV10 can give a metal moments that are too large, or that the real one lacks, and can choose the wrong order."], "caution": "The crystal's structure or ground state is in some doubt; see the notes after the results.", "structure": {"cell": {"a": 8.957, "c": 24.712}, "sites": [["K", "3a", 0, 0, 0], ["K", "9e", 0.5, 0, 0], ["Pa", "9d", 0.5, 0, 0.5], ["Pu", "3b", 0, 0, 0.5], ["Te", "6c", 0, 0, 0.2394], ["Te", "18h", 0.165, 0.835, 0.0937]], "relaxed_in": "r²SCAN+rVV10", "starting_structure": "a calculated one from the Alexandria database"}, "values": {"filled_shells": {"K 3p": {"electrons_per_atom": 6.0, "centre_eV": -15.17, "lower_mark_eV": -15.3, "upper_mark_eV": -15.1}, "Pa 6d": {"electrons_per_atom": 2.5, "centre_eV": null, "lower_mark_eV": null, "upper_mark_eV": -0.7}, "Pa 5f": {"electrons_per_atom": 1.9, "centre_eV": -0.75, "lower_mark_eV": -2.9, "upper_mark_eV": -0.2}, "Pu 6d": {"electrons_per_atom": 1.9, "centre_eV": null, "lower_mark_eV": null, "upper_mark_eV": -2.1}, "Pu 5f": {"electrons_per_atom": 5.6, "centre_eV": -0.78, "lower_mark_eV": -1.7, "upper_mark_eV": -0.2}, "Te 5s": {"electrons_per_atom": 1.7, "centre_eV": -11.5, "lower_mark_eV": -11.8, "upper_mark_eV": -10.9}, "Te 5p": {"electrons_per_atom": 4.6, "centre_eV": -3.13, "lower_mark_eV": -4.2, "upper_mark_eV": -2.3}}, "states_at_the_fermi_level_per_eV_per_atom": 0.5, "mean_states_per_eV_per_atom_in_ranges_from_the_fermi_level": {"−1.5 to 0 eV": 0.46, "−0.3 to 0 eV": 1.07, "0 to 0.3 eV": 0.29, "0 to 1.5 eV": 1.24}, "shares_at_the_fermi_level_percent": {"Pu 5f": 37, "Pa 5f": 30, "Pa 6d": 22, "Te 5p": 5, "Pu 6d": 2, "Te 5s": 1, "the rest": 3}, "states_at_the_fermi_level_per_eV_per_atom_of_its_element": {"Pa 6d": 0.59, "Pa 5f": 0.8, "Pu 6d": 0.19, "Pu 5f": 2.94, "Te 5s": 0.006, "Te 5p": 0.05}}, "ground_state": {"method": "r²SCAN+rVV10", "program": "our DFT code", "energy_above_hull_meV_per_atom": 5, "magnetic_order": "ferromagnetic", "kind_of_order_is_decided_in_this_method": false}, "notes_on_the_results": {"notes": ["Part of Pa 6d lies far down, among the s bands, which pull its lower mark down to −10.3 eV, and can pull its centre too, which comes out at −3.78 eV, so neither is given as a value.", "Part of Pu 6d lies far down, among the s bands, which pull its lower mark down to −11.5 eV, and can pull its centre too, which comes out at −4.47 eV, so neither is given as a value.", "Within 1.5 eV of the Fermi level the density of states, per eV and atom and averaged over about 0.1 eV, is highest (3.33) at the upper end of that range. Unaveraged, it is under 0.002, as in a gap or a very light band, from about −1.77 to −1.27 eV.", "The remaining notes are on the crystal's structure and ground state.", "The ground state's moments on protactinium and plutonium are the spins alone, without the orbital moments that spin–orbit coupling brings. The real moments on protactinium and plutonium, and their order, may be quite different, and in many such metals they vanish.", "The magnetic order is undecided, since the lowest states are too close to rank with confidence."]}, "run_times": {"this_property": ["Our DFT code, r²SCAN+rVV10 single point with density of states (16 atoms, 5×5×5 k-mesh, 648-point k-mesh for the density of states, spin-polarised): 15 min on 16 vCPUs (Intel Xeon)."]}}